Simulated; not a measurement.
{"formula": "Sr3P6O6N8", "space_group": "P-3", "property": "lattice thermal conductivity", "of": {"temperature_K": 600}, "method": {"name": "the phonons' Boltzmann equation with three-phonon, four-phonon and isotope scattering, and wave-like tunnelling between branches, on forces from r²SCAN", "program": "The DFT code, phono3py 4.13 and FourPhonon 1.3, with our own scripts for the force constants", "known_error": "In our test of r²SCAN near 300 K on 44 crystals that are bonded in three dimensions, it lay typically 13% above single crystals' measured values and 50% above polycrystals', and one in ten was off by a factor of 2."}, "notes": ["The conductivity is a mean over directions, for the perfect lattice as it is at 0 K, whether or not that survives to this temperature.", "The force constants were fitted to the forces in 62 randomly displaced supercells, with Born charges found by perturbation theory with r²SCAN.", "The strongest bonds set the cubic forces' share, which says little of a loosely held atom.", "The carriers' medians are weighted by the heat that each mode carries, and that of the free path needn't be the product of the other two. These medians follow whichever modes still carry the heat, so more scattering can raise them.", "Branches are counted from the lowest at each wavevector.", "The phonons' mesh has 343 wavevectors, and a listed mode's share of the heat is that of all its equivalent wavevectors together. The modes nearest Γ also stand for the longer waves that the mesh misses, so their shares, and those of the lowest frequencies, depend on the mesh.", "Tunnelling between branches is in the conductivity, and is left out of the shares of the heat and of the medians.", "The grains' walls are taken to scatter every phonon. The values by axis within one grain have the bulk crystal's tunnelling.", "An element's sites are numbered in the order in which the structure lists them.", "Wavevectors q are in the reciprocal axes of the conventional cell.", "The remaining notes are on the crystal's structure and ground state.", "The gap in r²SCAN is typically 20 to 30% too narrow, by our tests."], "values": {"conductivity_W_per_m_K": 2.0, "conductivity_by_axis_W_per_m_K": {"a": 2.4, "b": 2.4, "c": 1.3}, "isotopically_pure_conductivity_W_per_m_K": 2.0, "conductivity_in_100_nm_grains_W_per_m_K": 1.8, "conductivity_by_axis_within_one_100_nm_grain_W_per_m_K": {"a": 2.2, "b": 2.2, "c": 1.1}, "frequency_below_which_heat_is_carried_in_100_nm_grains_cm-1": {"50%": 112, "90%": 700}, "percent_of_heat_by_the_lowest_three_branches_in_100_nm_grains": 43, "lattice_thermal_diffusivity_mm2_per_s": 0.71, "isochoric_heat_capacity_MJ_per_m3_K": 2.88, "heat_carriers": {"median_free_path_nm": 2.5, "median_speed_km_per_s": 2.5, "median_lifetime_ps": 1.5, "percent_of_heat_capacity_that_carries_half_the_heat": 2.1}, "frequency_below_which_heat_is_carried_cm-1": {"50%": 82, "90%": 658}, "percent_of_heat_by_frequency_cm-1": {"0 to 100": 53, "100 to 200": 11, "200 to 300": 6, "300 to 400": 6, "400 to 500": 5, "500 to 600": 7, "600 to 700": 3, "700 to 800": 2, "800 to 900": 1, "900 to 1000": 3, "over 1000": 3}, "percent_of_heat_by_branch": {"1": 17, "2": 15, "3": 17, "4": 2, "5": 1, "6": 2, "7 to 69": 46}, "modes_that_carry_the_most_heat": [{"branch": 3, "at": "q = (1/7, 0, 0)", "equivalent_wavevectors": 6, "frequency_cm-1": 54, "speed_km_per_s": 6.4, "lifetime_ps": 5.6, "percent_of_heat": 7.0}, {"branch": 3, "at": "q = (0, 0, 1/7)", "equivalent_wavevectors": 2, "frequency_cm-1": 49, "speed_km_per_s": 5.8, "lifetime_ps": 12, "percent_of_heat": 5.0}, {"branch": 2, "at": "q = (1/7, 0, 0)", "equivalent_wavevectors": 6, "frequency_cm-1": 32, "speed_km_per_s": 4.0, "lifetime_ps": 8.0, "percent_of_heat": 4.0}, {"branch": 2, "at": "q = (1/7, 0, 1/7)", "equivalent_wavevectors": 6, "frequency_cm-1": 43, "speed_km_per_s": 3.7, "lifetime_ps": 9.1, "percent_of_heat": 3.4}, {"branch": 1, "at": "q = (1/7, 0, 0)", "equivalent_wavevectors": 6, "frequency_cm-1": 24, "speed_km_per_s": 3.4, "lifetime_ps": 9.4, "percent_of_heat": 3.2}, {"branch": 1, "at": "q = (0, 1/7, 1/7)", "equivalent_wavevectors": 6, "frequency_cm-1": 44, "speed_km_per_s": 3.6, "lifetime_ps": 8.5, "percent_of_heat": 3.1}, {"branch": 3, "at": "q = (0, 1/7, 1/7)", "equivalent_wavevectors": 6, "frequency_cm-1": 60, "speed_km_per_s": 4.7, "lifetime_ps": 3.8, "percent_of_heat": 2.3}, {"branch": 3, "at": "q = (1/7, 0, 1/7)", "equivalent_wavevectors": 6, "frequency_cm-1": 69, "speed_km_per_s": 5.3, "lifetime_ps": 2.6, "percent_of_heat": 2.0}], "heat_capacity_weighted_anharmonic_linewidth_percent_of_frequency": 3.2, "cubic_forces_at_classical_thermal_displacements_percent_of_harmonic": 17, "four_phonon_percent_of_heat_carrying_phonons_scattering": 14, "tunnelling_percent_of_conductivity": 28}, "structure": {"cell": {"a": 7.312, "c": 6.031}, "sites": [["Sr", "1a", 0, 0, 0], ["Sr", "2d", "1/3", "2/3", 0.1158], ["P", "6g", 0.176, 0.3982, 0.6104], ["O", "6g", 0.0739, 0.3641, 0.8387], ["N", "2d", "1/3", "2/3", 0.58], ["N", "6g", 0.0275, 0.3302, 0.3942]], "relaxed_in": "r²SCAN", "starting_structure": "a measured one from the Crystallography Open Database"}, "ground_state": {"method": "r²SCAN", "program": "dft", "energy_above_hull_meV_per_atom": 0, "magnetic_order": "none"}, "notes_on_the_results": {"notes": ["The conductivity would be 13% higher without four-phonon scattering, and unchanged in the relaxation-time approximation.", "Our own correction for the longest sound waves, which phono3py's mesh samples poorly, gives 10% of the conductivity.", "Tunnelling isn't calculated again for the mean values without four-phonon scattering, with one isotope of each element and in grains, but is held at 0.56 W/(m K).", "By the fitted force constants, the lowest optical mode at Γ is 77 cm⁻¹, moving the atoms mostly along c, with 85% of its kinetic energy on Sr (77% on Sr1); and the lowest mode of the waves that double the cell, at L, is 59 cm⁻¹, moving the atoms mostly perpendicular to c, with 59% of its kinetic energy on Sr (31% on Sr2 and 27% on Sr1), 15% on P, 13% on N (10% on N2) and 13% on O.", "A separate calculation of its harmonic spectrum, by frozen waves, found no imaginary mode at its own wavevectors."]}, "run_times": {"this_property": ["Drawing of randomly displaced supercells: 2 s on 4 vCPUs (AMD EPYC).", "r²SCAN single point, 50 runs: from 8 s (115 atoms, 2 k-points) to 26 s (115 atoms, 2×2×2 k-mesh) on 16 vCPUs (AMD EPYC), summing to 10 min.", "r²SCAN single point, 16 runs: from 14 s (69 atoms, 2 k-points) to 30 s (92 atoms, 2 k-points) on 4 vCPUs (AMD EPYC), summing to 6.0 min.", "r²SCAN DFPT permittivity and Born charges with their ground state (23 atoms, 4×4×4 k-mesh, further k-points of its own for the field's response): 27 s on 16 vCPUs (AMD EPYC).", "phono3py and FourPhonon, phonon Boltzmann transport with three-phonon scattering and randomly sampled four-phonon processes, after a fit of force constants to given forces (23 atoms, 343 three-phonon q-points): 5.0 min on 16 vCPUs (AMD EPYC).", "Together these used 4.6 vCPU-hours."]}}